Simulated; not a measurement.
{"formula": "KBeP3O9", "space_group": "P2_12_12_1", "property": "refractive index and optical absorption", "method": {"name": "r²SCAN by independent particles, moved to HSE06's gap, without excitons, local fields, phonons or spin–orbit coupling", "program": "dft", "known_error": "In our tests on 54 crystals with direct gaps over 1.2 eV, it missed the refractive index measured below the gap by 3% on average, while Abbe numbers were about a quarter too high, and absorption near the edge was often only half the measured."}, "notes": ["The onsets share the error of HSE06's gap. In our tests on 19 crystals other than halides to which it gave over 6 eV, HSE06 missed the measured gap, mostly an edge of absorption, by 0.65 eV on average, and was usually too narrow.", "The remaining notes are on the crystal's structure and ground state.", "The gap in r²SCAN is typically 20 to 30% too narrow, by our tests."], "structure": {"cell": {"a": 7.864, "b": 8.609, "c": 11.447}, "sites": [["K", "4a", 0.0021, 0.202, 0.0693], ["Be", "4a", 0.1803, 0.2921, 0.3726], ["P", "4a", 0.1809, 0.5043, 0.703], ["P", "4a", 0.1901, 0.9962, 0.7992], ["P", "4a", 0.1916, 0.7946, 0.1178], ["O", "4a", 0.0032, 0.9233, 0.8006], ["O", "4a", 0.0144, 0.8566, 0.1263], ["O", "4a", 0.1859, 0.0787, 0.6724], ["O", "4a", 0.1909, 0.1398, 0.2883], ["O", "4a", 0.2027, 0.6505, 0.2037], ["O", "4a", 0.2038, 0.57, 0.8231], ["O", "4a", 0.2143, 0.6005, 0.5992], ["O", "4a", 0.2171, 0.1112, 0.8928], ["O", "4a", 0.2398, 0.2454, 0.5016]], "relaxed_in": "r²SCAN", "starting_structure": "a measured one from the Crystallography Open Database"}, "values": {"refractive_index_at_long_wavelengths": 1.51, "electronic_permittivity": 2.29, "refractive_index_at_589_nm": 1.52, "refractive_index_at_589_nm_by_polarisation": {"along a": 1.52, "along b": 1.52, "along c": 1.53}, "birefringence_at_long_wavelengths": 0.017, "birefringence_at_589_nm": 0.017, "abbe_number": 87, "onset_of_direct_absorption_at_1_per_μm_eV": 8.19, "onset_above_band_gap_eV": 0.61, "onset_of_direct_absorption_at_10_per_μm_eV": 9.57, "direct_absorption_at_589_nm_per_μm": 0, "efficiency_of_an_ideal_solar_cell_0.5_μm_thick_by_direct_absorption_percent": 0.0}, "ground_state": {"method": "r²SCAN", "program": "dft", "energy_above_hull_meV_per_atom": 0, "magnetic_order": "none"}, "notes_on_the_results": {"notes": ["Every transition is moved up by 1.16 eV, which makes the least direct gap 7.58 eV, as in HSE06. That is also its band gap.", "The transition across r²SCAN's least direct gap, at Γ, is forbidden or nearly so: its Kane energy 2|p|²/m is under 0.01 eV. The first transition at that point whose mean Kane energy is 1 eV or more lies 1.33 eV higher.", "Direct absorption that is under 1 per μm, but can still matter in a thick piece, begins at the least direct gap of 7.58 eV.", "Some polarisation reaches 1 per μm at 8.05 eV, and at 8.50 eV all of them do, a spread of 0.44 eV. By axis, it is first reached at 8.50 eV along a, 8.06 eV along b and 8.05 eV along c.", "Up to 15 eV, the mean ε₂, smoothed by 0.1 eV, has a peak of 3.0 at 11.6 eV."]}, "run_times": {"this_property": ["HSE06 single point with band energies (56 atoms, 8 k-points, bands at 4 k-points): 38 s on 32 vCPUs (AMD EPYC).", "r²SCAN single point with independent-particle optics (56 atoms, 24 k-points, 12-point k-mesh for the optics, 337 bands, k·p interpolation between the k-points): 81 s on 16 vCPUs (Intel Xeon).", "r²SCAN single point with independent-particle optics (56 atoms, 24 k-points, 1 k-point for the optics, 114 empty bands): 49 s on 16 vCPUs (AMD EPYC).", "Together these used 55 vCPU-minutes."]}}